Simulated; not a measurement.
{"title": "On GaN(0001), with three F for every four top Ga atoms, one Ga atom takes 3 NMe₂ in exchange for the surface's halide", "sort": "ligand exchange", "process": "A model of a step in thermal atomic layer etching. Materials and reagents are varied systematically, so this pair needn't be a known or workable etch.", "surface": "GaN(0001), with three F for every four top Ga atoms. The reacting atom is one of the top Ga atoms, chosen for its bonds to F. It starts with 3 N and 3 F as neighbours, of which no F is terminal.", "notation": "Each energy is that of its equation's right side less the left, so it's negative where energy is released. What isn't in square brackets is a gas. NMe₂ is dimethylamide.", "series": [{"series": "On fluorides and fluorinated surfaces, a metal atom takes 3 NMe₂ in exchange for the surface's halide", "what_changes": "the surface", "here": "GaN(0001), with three F for every four top Ga atoms"}, {"series": "On GaN(0001), with three F for every four top Ga atoms, one Ga atom takes 3 of an anionic ligand in exchange for the surface's halide", "what_changes": "the ligand", "here": "NMe₂"}, {"series": "On GaN(0001), with three F for every four top Ga atoms, one Ga atom takes one NMe₂ after another", "what_changes": "their number", "here": 3}, {"series": "On fluorides and fluorinated surfaces, a metal atom takes as many NMe₂ as its valence", "what_changes": "the surface", "here": "GaN(0001), with three F for every four top Ga atoms"}], "method": {"slab": "The slab was cut from the bulk crystal, with 4 bilayers, and H on three in four of the back's N atoms, which fills its bands. The lowest 2 bilayers and those H are held. A search with a learned potential then led to a lower form of its top, which DFT confirmed and relaxed. For this record DFT relaxed all but the 76 held atoms of the slab's 152 (Ga₆₄N₆₄H₁₂F₁₂), in a periodic cell of 12.71 by 12.71 Å at 120° (1.40 nm²) that is 30 Å high.", "dft": "Plane-wave PAW DFT in our DFT code, with a cutoff of 570 eV (around which the plane waves fade out), the Γ point alone, Gaussian smearing of 0.02 eV and a dipole correction. Each gas is one molecule in a box, at the same cutoff. Structures were converged on r²SCAN+rVV10's own forces, to 0.03 eV/Å unless a doubt says otherwise, by our optimiser, in which a learned potential only chooses the next point. Each energy is then a single point with a search for lower electronic states, magnetic ones included. The values in HSE06-D3(BJ), rev-vdW-DF2, RPBE and ωB97M-V are such single points on r²SCAN+rVV10's structures, and not those methods' own minima or saddles. RPBE has no dispersion term, so can put a state that dispersion binds, as it does a large adsorbed molecule, far too high.", "search": "Each changed surface was searched with the potential PET-MAD-S 1.6, learned from r²SCAN without spin, with D3(BJ) added, in 432 to 768 relaxations from random starts, short hot dynamics, ligands placed anew and hops of anions. Only forms in which every ligand is whole and bonded to the reacting atom, and no other metal atom has moved by over 1.6 Å, were counted. Those counts include a deeper search, from new starts and with more moves of anions, for the surface with 2 NMe₂ on its Ga atom and 2 F fewer and the surface with 3 NMe₂ on its Ga atom and 3 F fewer. Molecules' shapes and spins were searched with the learned potential OrbMol-v2. DFT relaxed the lowest one or few of each, and its own lowest is given. A lower form may exist."}, "known_errors": ["This sort missed our check against the temperatures at which chlorosilanes and TiCl₄ begin to etch fluoride powders, which tests only an order. Over 17 cases, the energy of an atom's whole removal from one flat face in r²SCAN+rVV10 put 28 of 38 like pairs (74%) in the measured order, where the mark was 75% and chance gives 50%. Those cases rest on seven slabs, and no other ligand or sort of surface was tested.", "A search with twice the effort and another seed led DFT to a form of one of the changed surfaces over 0.1 eV lower in 11 of 46 repeated cases (by up to 1.33 eV). Those repeats were made without any deeper search. On halides, slabs with 1.5 to 2.1 times the atoms changed 12 cases' energies by 0.076 eV on average (2.1% of their mean size), and by at most 0.22. VASP, on the same structures and where it found the same total moments, changed 26 cases' energies by 0.035 eV on average (1.3% of their mean size), and by at most 0.18. A finer k-mesh changed 24 cases' energies by 0.007 eV on average (0.2% of their mean size), and by at most 0.08.", "With two or more ligands on the atom, one search alone can miss a far lower form. ", "Molecules and crystals passed our check of the changes between like cases, against measured or tabulated enthalpies, which include the vibrations that these energies lack. r²SCAN+rVV10's mean errors, with their shares of the enthalpies' mean size, were 0.17 eV (5%) for 19 sublimations of halides, 0.10 eV (9%) for 13 gaseous dimers and adducts, 0.31 eV (33%) for 9 gas reactions that each exchange two to four F for Cl (half of it from InF₃ alone) and 0.33 eV (35%) for 4 reactions that form gaseous acetylacetonates. In the first two groups its values mostly lie above the enthalpies. On r²SCAN+rVV10's structures the four shares were 4, 8, 50 and 52% in HSE06-D3(BJ); 11, 10, 39 and 46% in rev-vdW-DF2; 43, 42, 41 and 53% in RPBE; 4, 5, 35 and 24% in ωB97M-V.", "Energies are electronic ones, extrapolated to no smearing, with no zero-point, thermal or entropy terms and no spin–orbit coupling. They hold for this slab and coverage, and the slab's size wasn't varied for this case.", "These are differences between minima. No barrier was calculated, nor any decomposition of the ligands, and each gas is the one written molecule, though some would condense or form larger ones."], "doubts": ["The slab is undoped, so the field of the crystal's spontaneous polarisation isn't screened by carriers.", "Some of these results are doubtful; see the notes after them."], "values": [{"quantity": "energy to take up the last ligand from its acid", "definition": "[the surface with 2 NMe₂ on its Ga atom and 2 F fewer] + HNMe₂ → [the surface with 3 NMe₂ on its Ga atom and 3 F fewer] + HF", "eV": {"r²SCAN+rVV10": 1.85, "HSE06-D3(BJ)": 1.56, "rev-vdW-DF2": 1.86, "RPBE": 2.46, "ωB97M-V": 1.63}, "agreement": "The 4 methods with dispersion agree on the sign, and span 0.30 eV, or 16% of r²SCAN+rVV10's value. RPBE, without dispersion, has the same sign as r²SCAN+rVV10."}, {"quantity": "energy to take up the last ligand from another reagent", "definition": "[the surface with 2 NMe₂ on its Ga atom and 2 F fewer] + Ga(NMe₂)₃ → [the surface with 3 NMe₂ on its Ga atom and 3 F fewer] + GaF(NMe₂)₂", "eV": {"r²SCAN+rVV10": 1.11, "HSE06-D3(BJ)": 0.88, "rev-vdW-DF2": 1.17, "RPBE": 1.54, "ωB97M-V": 0.93}, "agreement": "The 4 methods with dispersion agree on the sign, and span 0.29 eV, or 26% of r²SCAN+rVV10's value. RPBE, without dispersion, has the same sign as r²SCAN+rVV10."}], "notes": ["In the search for the surface with 2 NMe₂ on its Ga atom and 2 F fewer, the learned potential met a form 0.14 eV below its own lowest, in which a ligand was no longer bonded to the reacting atom, and which DFT didn't calculate. That form was passed over, so the state may be metastable.", "With 2 NMe₂, 6 of the surface's own F have gone to new sites, and that state's energy includes this, on which the methods can differ much.", "In the search for the surface with 3 NMe₂ on its Ga atom and 3 F fewer, the learned potential met a form 2.78 eV below its own lowest, in which a ligand broke up or bonded to another atom than a metal's, and which DFT didn't calculate. That form was passed over, so the state may be metastable.", "With 3 NMe₂, the Ga atom has moved 4.2 Å from its site, and is already partly removed, with no bond left to the N of the crystal."], "states": {"about": "All of these are r²SCAN+rVV10's, unless a key names another method. An atom's number is its place in the cell, and a bonded neighbour is any atom within about 1.3 times the sum of the covalent radii. A slab's gap and edges are those of the whole thin slab at its k-points, surface states and underside included, so they aren't the material's own. The dipole is the whole cell's, and is positive where its positive end is on top. Numbers differ from state to state. Positions are those of the reacting atom, its ligands and their bonded neighbours, or of the atoms around a vacancy, with the vacuum along +z.", "each": [{"state": "the starting surface", "formula": "Ga₆₄N₆₄H₁₂F₁₂", "bonded_neighbours_Å": {"Ga127": "N107 1.98, N111 1.98, N100 1.99, F144 2.08, F147 2.12, F151 2.23"}, "bonds_that_tie_it_to_the_surface_Å": {"Ga127": [1.98, 1.98, 1.99, 2.08, 2.12, 2.23]}, "bader_charges_e": {"Ga127": 1.9}, "gap_eV": {"r²SCAN+rVV10": 2.46, "HSE06-D3(BJ)": 3.31}, "band_edges_from_the_vacuum_eV": {"r²SCAN+rVV10": {"highest_filled": -8.17, "lowest_empty": -5.71}, "HSE06-D3(BJ)": {"highest_filled": -8.77, "lowest_empty": -5.46}}, "dipole_e_Å": -3.0, "positions_Å": "N100 4.76 9.99 14.63; N107 3.06 7.34 14.71; N111 1.66 10.11 14.63; Ga127 3.17 9.15 15.49; F144 3.44 10.85 16.66; F147 4.53 8.06 16.69; F151 1.40 8.51 16.68"}, {"state": "the surface with 2 NMe₂ on its Ga atom and 2 F fewer", "formula": "Ga₆₄C₄H₂₄N₆₆F₁₀", "other_starts_relaxed_by_dft_lie_higher_by_eV": [0.05, 0.05, 0.23], "bonded_neighbours_Å": {"Ga127": "N100 2.04, N107 2.08, N111 2.08, N160 2.24, N151 2.26"}, "bonds_that_tie_it_to_the_surface_Å": {"Ga127": [2.04, 2.08, 2.08]}, "ligands'_bonds_to_metal_atoms_Å": ["NMe₂: N151–Ga120 2.03, N151–Ga127 2.26", "NMe₂: N160–Ga117 2.04, N160–Ga127 2.24"], "rise_from_its_starting_place_Å": 0.22, "bader_charges_e": {"Ga127": 1.73, "N151": -1.19, "N160": -1.19, "sum over the ligands": -0.86}, "gap_eV": {"r²SCAN+rVV10": 2.23, "HSE06-D3(BJ)": 3.05}, "dipole_e_Å": -2.13}, {"state": "the surface with 3 NMe₂ on its Ga atom and 3 F fewer", "formula": "Ga₆₄C₆H₃₀N₆₇F₉", "other_starts_relaxed_by_dft_lie_higher_by_eV": [0.0, 0.01, 1.02, 1.06, 1.13, 1.28], "bonded_neighbours_Å": {"Ga127": "F143 1.77, N150 1.96, N168 1.96, N159 1.98"}, "bonds_that_tie_it_to_the_surface_Å": {"Ga127": "none"}, "ligands'_bonds_to_metal_atoms_Å": ["NMe₂: N150–Ga120 2.02, N150–Ga127 1.96", "NMe₂: N159–Ga122 2.02, N159–Ga127 1.98", "NMe₂: N168–Ga116 2.02, N168–Ga127 1.96"], "rise_from_its_starting_place_Å": 2.49, "bader_charges_e": {"Ga127": 1.78, "N150": -1.25, "N159": -1.25, "N168": -1.25, "sum over the ligands": -1.33}, "gap_eV": {"r²SCAN+rVV10": 1.55, "HSE06-D3(BJ)": 2.4}, "band_edges_from_the_vacuum_eV": {"r²SCAN+rVV10": {"highest_filled": -5.8, "lowest_empty": -4.25}, "HSE06-D3(BJ)": {"highest_filled": -6.41, "lowest_empty": -4.0}}, "dipole_e_Å": -1.91, "positions_Å": "Ga116 6.32 9.13 15.36; Ga120 4.73 11.89 15.35; Ga122 7.92 11.91 15.48; Ga127 6.07 10.85 17.98; F143 5.98 10.80 19.74; N150 4.50 11.84 17.35; C151 3.21 11.16 17.66; C152 4.49 13.13 18.09; H153 2.39 11.89 17.56; H154 3.18 10.80 18.69; H155 3.02 10.33 16.98; H156 3.55 13.66 17.89; H157 5.31 13.77 17.80; H158 4.55 12.96 19.17; N159 7.74 11.79 17.50; C160 8.80 10.98 18.18; C161 7.82 13.13 18.15; H162 8.93 10.01 17.71; H163 8.53 10.84 19.23; H164 9.76 11.51 18.13; H165 7.22 13.87 17.64; H166 8.85 13.47 18.14; H167 7.49 13.05 19.19; N168 6.09 8.98 17.36; C169 7.10 8.16 18.09; C170 4.76 8.37 17.62; H171 8.11 8.38 17.78; H172 6.90 7.10 17.89; H173 7.01 8.31 19.16; H174 4.41 8.60 18.63; H175 4.85 7.28 17.56; H176 4.03 8.70 16.87"}, {"state": "HNMe₂", "formula": "C₂H₇N", "bonded_neighbours_Å": {"H1": "N2 1.01"}, "bader_charges_e": {"H1": 0.34, "N2": -1.03}}, {"state": "HF", "formula": "HF", "bonded_neighbours_Å": {"H1": "F2 0.92"}, "bader_charges_e": {"H1": 0.72, "F2": -0.72}}, {"state": "Ga(NMe₂)₃", "formula": "GaC₆H₁₈N₃", "bonded_neighbours_Å": {"Ga1": "N11 1.81, N20 1.81, N2 1.81"}, "bader_charges_e": {"Ga1": 1.65, "N20": -1.27}}, {"state": "GaF(NMe₂)₂", "formula": "GaC₄H₁₂N₂F", "bonded_neighbours_Å": {"Ga1": "F2 1.76, N3 1.79, N12 1.79"}, "bader_charges_e": {"Ga1": 1.75, "F2": -0.75, "N12": -1.28}}]}, "notes_on_the_results": {"doubts": ["In the surface with 3 NMe₂ on its Ga atom and 3 F fewer, 3 atoms that lay over 6 Å from the site have moved by over 0.9 Å, so its energy includes a wider rearrangement, and may depend on the cell."]}, "run_times": ["r²SCAN+rVV10 relaxation in our DFT code, with the learned potential PET-MAD choosing the steps, 12 runs (152 to 176 atoms): 86 to 719 s each on 16 vCPUs (AMD EPYC, Intel Xeon).", "r²SCAN+rVV10 single point in our DFT code, with a search for lower electronic states, 12 runs (152 to 176 atoms): 97 to 283 s each on 16 vCPUs (AMD EPYC, AMD EPYC 9755, Intel Xeon, Intel Xeon 6975P-C, Intel Xeon Platinum 8488C).", "search for low forms with the learned potential PET-MAD and D3(BJ), 6 runs (152 to 176 atoms): 1,627 to 6,654 s each on 16 vCPUs (AMD EPYC, Intel Xeon).", "rev-vdW-DF2 single point in our DFT code, with a search for lower electronic states, 3 runs (152 to 176 atoms): 122 to 170 s each on 16 vCPUs (AMD EPYC 9755, Intel Xeon, Intel Xeon 6975P-C).", "RPBE single point in our DFT code, with a search for lower electronic states, 3 runs (152 to 176 atoms): 79 to 164 s each on 16 vCPUs (AMD EPYC 9755, Intel Xeon, Intel Xeon 6975P-C).", "HSE06-D3(BJ) single point in our DFT code, with a search for lower electronic states (152 atoms): 371 s on 16 vCPUs (AMD EPYC).", "ωB97M-V single point in our DFT code, with a search for lower electronic states (152 atoms): 1,435 s on 16 vCPUs (Intel Xeon).", "HSE06-D3(BJ) single point in our DFT code, with a search for lower electronic states, 2 runs (168 to 176 atoms): 19 to 24 s each on one H100.", "ωB97M-V single point in our DFT code, with a search for lower electronic states, 2 runs (168 to 176 atoms): 42 to 47 s each on one H100.", "search for a molecule's low forms with the learned potential OrbMol-v2, 4 runs (2 to 28 atoms): 16 to 105 s each on 8 vCPUs (AMD EPYC, Intel Xeon).", "r²SCAN+rVV10 relaxation of a molecule in our DFT code, with the learned potential OrbMol-v2 choosing the steps, 4 runs (2 to 28 atoms): 12 to 39 s each on 16 vCPUs (AMD EPYC).", "r²SCAN+rVV10 single point of a molecule in our DFT code, with a search for lower electronic states, 2 runs (2 to 10 atoms): 32 to 39 s each on 8 vCPUs (AMD EPYC).", "rev-vdW-DF2 single point of a molecule in our DFT code, with a search for lower electronic states, 2 runs (2 to 10 atoms): 18 to 26 s each on 8 vCPUs (AMD EPYC).", "RPBE single point of a molecule in our DFT code, with a search for lower electronic states, 2 runs (2 to 10 atoms): 9 to 13 s each on 8 vCPUs (AMD EPYC).", "HSE06-D3(BJ) single point of a molecule in our DFT code, with a search for lower electronic states, 2 runs (2 to 10 atoms): 19 to 29 s each on 8 vCPUs (AMD EPYC).", "ωB97M-V single point of a molecule in our DFT code, with a search for lower electronic states, 2 runs (2 to 10 atoms): 66 to 83 s each on 8 vCPUs (AMD EPYC).", "r²SCAN+rVV10 single point of a molecule in our DFT code, with a search for lower electronic states, 2 runs (20 to 28 atoms): 36 to 44 s each on 16 vCPUs (AMD EPYC).", "rev-vdW-DF2 single point of a molecule in our DFT code, with a search for lower electronic states, 2 runs (20 to 28 atoms): 24 s each on 16 vCPUs (AMD EPYC).", "RPBE single point of a molecule in our DFT code, with a search for lower electronic states, 2 runs (20 to 28 atoms): 15 to 16 s each on 16 vCPUs (AMD EPYC).", "HSE06-D3(BJ) single point of a molecule in our DFT code, with a search for lower electronic states, 2 runs (20 to 28 atoms): 13 to 15 s each on one H200.", "ωB97M-V single point of a molecule in our DFT code, with a search for lower electronic states, 2 runs (20 to 28 atoms): 17 to 29 s each on one H200."]}